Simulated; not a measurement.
{"formula": "Cs3TlV2Br9", "space_group": "C2/m", "property": "band gap", "method": {"name": "HSE06, without phonons or spin–orbit coupling, but for the values that name the coupling", "program": "dft", "known_error": "In our tests on 44 magnetic insulators of 3d metals, HSE06 missed the measured gap, mostly an edge of absorption, by 0.7 eV on average, and was usually too wide."}, "notes": ["Whether the gap is direct is judged in the zone of the magnetic cell, which is twice as large as the crystal's primitive cell and folds its bands.", "HSE06 can hold up moments and open a false gap in a compound that is really a metal, as many with one d electron or a mixed valence are.", "That is with the moments along c, and is only an estimate, since a magnet's band edges may be other states in the two methods.", "The remaining notes are on the crystal's structure and ground state.", "r²SCAN+U+rVV10 can choose the wrong magnetic order, or give one to a crystal that really has none.", "With a U, an order of the d orbitals can distort a crystal far more than it really does."], "caution": "Some of these results are doubtful; see the notes after them.", "structure": {"cell": {"a": 13.281, "b": 7.751, "c": 9.79, "beta": 90.41}, "sites": [["Cs", "2a", 0, 0, 0], ["Cs", "4i", 0.3326, 0, 0.3357], ["Tl", "2c", 0, 0, 0.5], ["V", "4i", 0.3354, 0, 0.8485], ["Br", "2b", 0, 0.5, 0], ["Br", "4e", 0.25, 0.25, 0], ["Br", "4i", 0.179, 0, 0.6998], ["Br", "8j", 0.0887, 0.2672, 0.3022]], "relaxed_in": "r²SCAN+U+rVV10 (U = 1 eV on V)", "starting_structure": "a calculated one from the Alexandria database"}, "values": {"band_gap_eV": 0.57, "gap_type": "indirect", "least_direct_gap_eV": 1.66, "band_gap_with_spin_orbit_eV": 0.57, "sizes_of_the_largest_moments_within_atomic_spheres_μB": {"V": 2.52}}, "ground_state": {"method": "r²SCAN+U+rVV10", "program": "dft", "energy_above_hull_meV_per_atom": 67, "band_gap_eV": 0.15, "band_gap_with_spin_orbit_eV": 0.15, "magnetic_order": "antiferromagnetic"}, "notes_on_the_results": {"notes": ["HSE06's state is the lower of two that were found with the d or f orbitals filled differently, by 4 meV per atom.", "HSE06's run for the gap ends with other moments than the ground state's: the net moment per formula unit goes from 0.00 to 1.00 μB.", "Spin–orbit coupling doesn't change the gap in r²SCAN+U+rVV10 on this structure, and so is taken not to change HSE06's.", "The coupling changes the ground state's gap by at most a third, and on average narrows its direct gaps by under a third of the least one, so the bands are taken not to be inverted by it.", "The remaining notes are on the crystal's structure and ground state.", "The crystal's relaxation began in space group P-3m1 with 15 atoms in the primitive cell, and didn't keep that symmetry."]}, "run_times": {"this_property": ["HSE06 single point with band energies, 3 runs (30 atoms, 9 k-points, spin-polarised): from 96 s to 2.7 min (both of those: bands at 6 k-points) on 32 vCPUs (Intel Xeon), summing to 6.6 min.", "PBEsol+U single point, 2 runs (30 atoms, 4 k-points, spin-polarised): 32 to 38 s each on 4 vCPUs (Intel Xeon).", "PBEsol+U search for the lowest filling of the orbitals (30 atoms, 4 k-points, spin-polarised, light settings): 8.9 min on 16 vCPUs (Intel Xeon).", "Together these used 6.0 vCPU-hours."]}}